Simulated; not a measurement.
{"formula": "TiMo5", "space_group": "Cmmm", "property": "Bader charges", "method": {"name": "r²SCAN, with Bader's analysis of the density", "program": "our DFT code", "known_error": "In our tests on over 100 crystals, our DFT code's and VASP's mean charges of an element differed by 0.01 e in the median, and by about 0.3 e at most, in perchlorates, where our DFT code's match a calculation with all the electrons."}, "notes": ["Sites are numbered by element in the order of the structure's list, and are given only where an element's atoms differ by 0.05 e or more.", "A Bader charge is not an oxidation state: in a salt it's usually smaller, and in an alloy it also counts how the atoms share the space.", "Our own script averages the atoms' charges, and gives any maximum of the density on a bond between two like atoms of a non-metal or metalloid to those atoms.", "Electrons between the atoms, as in an electride, count as an atom's unless the density has a maximum there."], "caution": "The crystal's structure or ground state is in some doubt; see the notes after the results.", "values": {"mean_charges_e": {"Ti": 1.17, "Mo": -0.23}, "charges_of_unlike_sites_e": {"Mo1": -0.48, "Mo2": -0.1, "Mo3": -0.25}, "mean_basin_volumes_Å3": {"Ti": 10.0, "Mo": 16.7}}, "structure": {"cell": {"a": 4.458, "b": 13.348, "c": 3.146}, "sites": [["Ti", "2a", 0, 0, 0], ["Mo", "2c", 0.5, 0, 0.5], ["Mo", "4i", 0, 0.3344, 0], ["Mo", "4j", 0, 0.1689, 0.5]], "relaxed_in": "r²SCAN", "starting_structure": "a calculated one from the Alexandria database"}, "ground_state": {"method": "r²SCAN", "program": "our DFT code", "energy_above_hull_meV_per_atom": 28, "magnetic_order": "none"}, "notes_on_the_results": {"notes": ["The remaining notes are on the crystal's structure and ground state.", "Another structure of this formula, one from OQMD in space group C2/m, lies 25 meV per atom below the crystal."]}, "run_times": {"this_property": ["Our DFT code, r²SCAN single point with Bader charges (6 atoms, 936 k-points): 37 s on 4 vCPUs (Intel Xeon)."]}}